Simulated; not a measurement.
{"formula": "C11H12N4S2", "space_group": "P-1", "property": "electric field gradients and quadrupole couplings", "method": {"name": "r²SCAN+rVV10", "program": "dft", "known_error": "In our tests on 74 crystals, 83 quadrupole couplings of various elements lay typically 10% from the measured ones, and within 25% four times in five, though small ones can be far off."}, "notes": ["The gradients are for atoms at rest. Vzz is the tensor's principal value of largest size. A coupling is the size of eQVzz/h, for the isotope's tabulated quadrupole moment Q (Stone, IAEA, INDC(NDS)-0833, 2021). A site's number counts its element's sites in the structure's order.", "Our tests had no ²H, and no ¹⁴N in a molecule. Where water or a CH₃, NH₃ or NH₄ group turns, a measured coupling is an average, and can be far smaller.", "The remaining notes are on the crystal's structure and ground state.", "In a crystal of molecules, the gap in r²SCAN+rVV10 was typically 35 to 45% narrower than by G₀W₀ in our tests."], "caution": "Some of these results are doubtful; see the notes after them.", "structure": {"cell": {"a": 7.522, "b": 9.583, "c": 9.315, "alpha": 75.97, "beta": 71.97, "gamma": 68.54}, "sites": [["C", "2i", 0.0391, 0.0837, 0.2355], ["C", "2i", 0.0754, 0.6886, 0.5642], ["C", "2i", 0.0594, 0.8323, 0.1844], ["C", "2i", 0.1233, 0.9597, 0.1476], ["C", "2i", 0.1427, 0.7194, 0.0928], ["C", "2i", 0.2754, 0.9694, 0.0163], ["C", "2i", 0.2669, 0.4686, 0.9028], ["C", "2i", 0.294, 0.7306, 0.9612], ["C", "2i", 0.3364, 0.7698, 0.4559], ["C", "2i", 0.3611, 0.8566, 0.9252], ["C", "2i", 0.4629, 0.8662, 0.4187], ["H", "2i", 0.0575, 0.1768, 0.714], ["H", "2i", 0.0888, 0.1824, 0.1871], ["H", "2i", 0.0917, 0.6215, 0.125], ["H", "2i", 0.1152, 0.5264, 0.8937], ["H", "2i", 0.201, 0.511, 0.4325], ["H", "2i", 0.2722, 0.4151, 0.0197], ["H", "2i", 0.3251, 0.0681, 0.9862], ["H", "2i", 0.339, 0.384, 0.8258], ["H", "2i", 0.3762, 0.9853, 0.3974], ["H", "2i", 0.4186, 0.166, 0.6817], ["H", "2i", 0.4786, 0.8654, 0.8239], ["H", "2i", 0.5283, 0.8521, 0.5131], ["N", "2i", 0.0874, 0.9223, 0.6349], ["N", "2i", 0.1567, 0.798, 0.5611], ["N", "2i", 0.2159, 0.5999, 0.4659], ["N", "2i", 0.3751, 0.6485, 0.3973], ["S", "2i", 0.148, 0.3297, 0.3433], ["S", "2i", 0.4074, 0.598, 0.8345]], "relaxed_in": "r²SCAN+rVV10", "starting_structure": "a measured one from the Crystallography Open Database"}, "values": {"sites": {"C1": {"Vzz_1e21_V_per_m2": 3.54, "asymmetry": 0.34}, "C2": {"Vzz_1e21_V_per_m2": -1.5, "asymmetry": 0.12}, "C3": {"Vzz_1e21_V_per_m2": 3.17, "asymmetry": 0.07}, "C4": {"Vzz_1e21_V_per_m2": 2.02, "asymmetry": 0.47}, "C5": {"Vzz_1e21_V_per_m2": 2.34, "asymmetry": 0.3}, "C6": {"Vzz_1e21_V_per_m2": 3.06, "asymmetry": 0.22}, "C7": {"Vzz_1e21_V_per_m2": 2.76, "asymmetry": 0.13}, "C8": {"Vzz_1e21_V_per_m2": -2.64, "asymmetry": 0.77}, "C9": {"Vzz_1e21_V_per_m2": -2.41, "asymmetry": 0.12}, "C10": {"Vzz_1e21_V_per_m2": 2.24, "asymmetry": 0.26}, "C11": {"Vzz_1e21_V_per_m2": 1.26, "asymmetry": 0.09}, "H1": {"Vzz_1e21_V_per_m2": 2.83, "asymmetry": 0.04, "isotope": "2H", "quadrupole_coupling_size_MHz": 0.196, "highest_NQR_line_MHz": 0.149}, "H2": {"Vzz_1e21_V_per_m2": 2.65, "asymmetry": 0.09, "isotope": "2H", "quadrupole_coupling_size_MHz": 0.183, "highest_NQR_line_MHz": 0.142}, "H3": {"Vzz_1e21_V_per_m2": 2.87, "asymmetry": 0.09, "isotope": "2H", "quadrupole_coupling_size_MHz": 0.198, "highest_NQR_line_MHz": 0.153}, "H4": {"Vzz_1e21_V_per_m2": 2.77, "asymmetry": 0.04, "isotope": "2H", "quadrupole_coupling_size_MHz": 0.192, "highest_NQR_line_MHz": 0.146}, "H5": {"Vzz_1e21_V_per_m2": 2.89, "asymmetry": 0.19, "isotope": "2H", "quadrupole_coupling_size_MHz": 0.2, "highest_NQR_line_MHz": 0.159}, "H6": {"Vzz_1e21_V_per_m2": 2.71, "asymmetry": 0.02, "isotope": "2H", "quadrupole_coupling_size_MHz": 0.187, "highest_NQR_line_MHz": 0.142}, "H7": {"Vzz_1e21_V_per_m2": 2.84, "asymmetry": 0.07, "isotope": "2H", "quadrupole_coupling_size_MHz": 0.196, "highest_NQR_line_MHz": 0.151}, "H8": {"Vzz_1e21_V_per_m2": 2.8, "asymmetry": 0.03, "isotope": "2H", "quadrupole_coupling_size_MHz": 0.194, "highest_NQR_line_MHz": 0.147}, "H9": {"Vzz_1e21_V_per_m2": 2.71, "asymmetry": 0.04, "isotope": "2H", "quadrupole_coupling_size_MHz": 0.188, "highest_NQR_line_MHz": 0.143}, "H10": {"Vzz_1e21_V_per_m2": 2.84, "asymmetry": 0.04, "isotope": "2H", "quadrupole_coupling_size_MHz": 0.197, "highest_NQR_line_MHz": 0.149}, "H11": {"Vzz_1e21_V_per_m2": 2.83, "asymmetry": 0.08, "isotope": "2H", "quadrupole_coupling_size_MHz": 0.196, "highest_NQR_line_MHz": 0.151}, "H12": {"Vzz_1e21_V_per_m2": 2.74, "asymmetry": 0.04, "isotope": "2H", "quadrupole_coupling_size_MHz": 0.19, "highest_NQR_line_MHz": 0.144}, "N1": {"Vzz_1e21_V_per_m2": -9.95, "asymmetry": 0.86, "Vzz_axis": "at 38° to its shortest bond (to C)", "isotope": "14N", "quadrupole_coupling_size_MHz": 4.92, "highest_NQR_line_MHz": 4.75}, "N2": {"Vzz_1e21_V_per_m2": -7.24, "asymmetry": 0.51, "Vzz_axis": "at 90° to its shortest bond (to N)", "isotope": "14N", "quadrupole_coupling_size_MHz": 3.58, "highest_NQR_line_MHz": 3.14}, "N3": {"Vzz_1e21_V_per_m2": -6.94, "asymmetry": 0.8, "Vzz_axis": "at 88° to the line to its nearest atom, an H", "isotope": "14N", "quadrupole_coupling_size_MHz": 3.43, "highest_NQR_line_MHz": 3.25}, "N4": {"Vzz_1e21_V_per_m2": -8.42, "asymmetry": 0.9, "Vzz_axis": "at 35° to its shortest bond (to C)", "isotope": "14N", "quadrupole_coupling_size_MHz": 4.16, "highest_NQR_line_MHz": 4.06}, "S1": {"Vzz_1e21_V_per_m2": 22.8, "asymmetry": 0.4, "isotope": "33S", "quadrupole_coupling_size_MHz": 38.3, "highest_NQR_line_MHz": 19.7}, "S2": {"Vzz_1e21_V_per_m2": -22.0, "asymmetry": 0.83, "isotope": "33S", "quadrupole_coupling_size_MHz": 36.9, "highest_NQR_line_MHz": 20.4}}}, "ground_state": {"method": "r²SCAN+rVV10", "program": "dft", "energy_above_hull_meV_per_atom": 237, "magnetic_order": "none"}, "notes_on_the_results": {"notes": ["By Löwdin's projections, N1's p orbital along the axis of Vzz holds 1.56 electrons, and the two across it 1.11 each on average; N2's p orbital along the axis of Vzz holds 1.48 electrons, and the two across it 1.14 each on average; N4's p orbital along the axis of Vzz holds 1.53 electrons, and the two across it 1.12 each on average. These counts move charge from anions to cations, so they compare only between sites with like neighbours, and to about 0.03 electron. In our tests such counts followed large changes of a gradient, but not always those of about 10%.", "Where the asymmetry is near 1, Vzz's sign and axis say little.", "The remaining notes are on the crystal's structure and ground state.", "Its volume ends 6% smaller than in the measured structure from which it began. The calculation leaves out thermal and zero-point expansion."]}, "run_times": {"this_property": ["r²SCAN+rVV10 single point with electric field gradients (58 atoms, 80 k-points): 23 s on 16 vCPUs (AMD EPYC).", "r²SCAN+rVV10 single point (58 atoms, 80 k-points): 46 s on 16 vCPUs (Intel Xeon).", "Together these used 18 vCPU-minutes."]}}